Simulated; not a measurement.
{"formula": "Sr3TbRhO6", "space_group": "R-3c", "property": "electronic permittivity and Born charges", "method": {"name": "HSE06 perturbation theory, with the ions held, on the structure from r²SCAN", "program": "our DFT code", "known_error": "In our tests of HSE06 on 19 crystals without moments, the electronic permittivity was typically 2% from the measured one, and at worst 35% too low, but no tested crystal had 4f in the core."}, "notes": ["The indices and the reflectance, at normal incidence, hold well below the gap and above the vibrations, and the polarisability is by Clausius and Mossotti's relation. A single permittivity is a mean over directions, and the single index and the reflectance follow from the mean electronic permittivity. The principal indices are listed lowest first, and the birefringence is their spread.", "Tensors have x along a and y in the plane of a and b, and a Born tensor is that of the atom at its site's listed position, with a row for each direction of the field.", "The structure's stability wasn't tested in HSE06.", "The remaining notes are on the crystal's structure and ground state.", "Tb is calculated as trivalent, with its 4f electrons held in the core, so their moment and levels are left out. Its PAW file is pslibrary's, regenerated with an added f projector that was set by agreement with VASP.", "Tb's filled 4f level can really lie above the anions' bands, and narrow the gap greatly.", "The gap in r²SCAN is usually too narrow, unless a real 4f level lies inside it."], "structure": {"cell": {"a": 9.785, "c": 11.35}, "sites": [["Sr", "18e", 0.3695, 0, 0.25], ["Tb", "6a", 0, 0, 0.25], ["Rh", "6b", 0, 0, 0], ["O", "36f", 0.0226, 0.1796, 0.3884]], "relaxed_in": "r²SCAN", "starting_structure": "a calculated one from the Materials Project"}, "values": {"electronic_permittivity": 4.13, "refractive_index": 2.03, "principal_refractive_indices": [1.975, 1.975, 2.143], "birefringence": 0.168, "reflectance_below_the_gap": 0.116, "electronic_polarisability_Å3_per_formula_unit": 19.1, "electronic_permittivity_tensor": [[3.9, 0, 0], [0, 3.9, 0], [0, 0, 4.59]], "born_charges_e": [{"site": "Sr", "mean": 2.62, "tensor": [[2.65, 0, 0], [0, 2.88, 0.37], [0, 0.27, 2.33]]}, {"site": "Tb", "mean": 3.56, "tensor": [[2.32, 0, 0], [0, 2.32, 0], [0, 0, 6.06]]}, {"site": "Rh", "mean": 1.6, "tensor": [[1.46, -0.02, 0], [0.02, 1.46, 0], [0, 0, 1.89]]}, {"site": "O", "mean": -2.17, "tensor": [[-1.7, 0.42, -0.17], [0.34, -2.32, 0.33], [-0.2, 0.38, -2.49]]}]}, "ground_state": {"method": "r²SCAN", "program": "our DFT code", "energy_above_hull_meV_per_atom": 0, "magnetic_order_without_4f_moments": "none"}, "run_times": {"this_property": ["Our DFT code, HSE06 single point (22 atoms, 3×3×3 k-mesh): 57 s on 16 vCPUs (AMD EPYC).", "Our DFT code, HSE06 DFPT permittivity and Born charges with their ground state (22 atoms, 3×3×3 k-mesh): 3.4 min on 32 vCPUs (AMD EPYC).", "Together these used 2.0 vCPU-hours."]}}